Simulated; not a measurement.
{"formula": "BiBO3", "space_group": "P2/c", "property": "electric field gradients and quadrupole couplings", "method": {"name": "r²SCAN", "program": "dft", "known_error": "In our tests on 74 crystals, 83 quadrupole couplings of various elements lay typically 10% from the measured ones, and within 25% four times in five, though small ones can be far off."}, "notes": ["The gradients are for atoms at rest. Vzz is the tensor's principal value of largest size. A coupling is the size of eQVzz/h, for the isotope's tabulated quadrupole moment Q (Stone, IAEA, INDC(NDS)-0833, 2021, and for Bi arXiv:2503.19488). A site's number counts its element's sites in the structure's order. The gradients are calculated with harder PAW data than usual, which can change the gradients at elements other than Bi by about a tenth.", "Spin–orbit coupling is left out, which can move the gradients at and beside Bi. In our tests it moved some heavy elements' by next to nothing, and Bi's in Bi₂Se₃ by over half.", "The remaining notes are on the crystal's structure and ground state.", "With spin–orbit coupling a gap in r²SCAN is usually too narrow, so it needn't be nearer the real one than the gap without."], "caution": "The crystal's structure or ground state is in some doubt; see the notes after the results.", "values": {"sites": {"Bi": {"Vzz_1e21_V_per_m2": 13.8, "asymmetry": 0.48, "Vzz_axis": "towards a neighbouring O", "isotope": "209Bi", "quadrupole_coupling_size_MHz": 141, "highest_NQR_line_MHz": 23.0}, "B": {"Vzz_1e21_V_per_m2": 3.09, "asymmetry": 0.2, "isotope": "11B", "quadrupole_coupling_size_MHz": 3.03, "highest_NQR_line_MHz": 1.53}, "O1": {"Vzz_1e21_V_per_m2": -5.08, "asymmetry": 0.47, "isotope": "17O", "quadrupole_coupling_size_MHz": 3.15, "highest_NQR_line_MHz": 0.907}, "O2": {"Vzz_1e21_V_per_m2": -7.5, "asymmetry": 0.35, "isotope": "17O", "quadrupole_coupling_size_MHz": 4.64, "highest_NQR_line_MHz": 1.36}}}, "structure": {"cell": {"a": 4.425, "b": 4.861, "c": 6.262, "beta": 105.62}, "sites": [["Bi", "2e", 0, 0.2221, 0.25], ["B", "2f", 0.5, 0.7148, 0.25], ["O", "2f", 0.5, 0.4352, 0.25], ["O", "4g", 0.2374, 0.1416, 0.6313]], "relaxed_in": "r²SCAN", "starting_structure": "a calculated one from the Alexandria database"}, "ground_state": {"method": "r²SCAN", "program": "dft", "energy_above_hull_meV_per_atom": 24, "magnetic_order": "none"}, "notes_on_the_results": {"notes": ["By Löwdin's projections, Bi's p orbital along the axis of Vzz holds 0.47 electrons, and the two across it 0.51 each on average. These counts move charge from anions to cations, so they compare only between sites with like neighbours, and to about 0.03 electron. In our tests an imbalance of under 0.2 electron followed the gradient poorly.", "The remaining notes are on the crystal's structure and ground state.", "Another structure of this formula, a measured one (COD 7209481) in space group P2_1/c, lies 24 meV per atom below the crystal.", "Without spin–orbit coupling, a wide gap in r²SCAN of an oxide of Bi is typically within about 10% of the measured edge of absorption."]}, "run_times": {"this_property": ["r²SCAN single point with electric field gradients (10 atoms, 280 k-points, 800 eV cutoff): 21 s on 4 vCPUs (AMD EPYC).", "r²SCAN single point (10 atoms, 280 k-points): 13 s on 4 vCPUs (AMD EPYC).", "Together these used 2.3 vCPU-minutes."]}}